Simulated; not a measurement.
{"formula": "Tl3La2TmS6", "space_group": "C2/m", "property": "refractive index and optical absorption", "method": {"name": "r²SCAN+rVV10 by independent particles, moved to HSE06's gap, without excitons, local fields, phonons or spin–orbit coupling", "program": "our DFT code", "known_error": "We have no test with 4f electrons held in the core, and in our tests on 54 other crystals with direct gaps over 1.2 eV, it missed the refractive index measured below the gap by 3% on average."}, "notes": ["If p, d or f levels of Tl form a band edge, spin–orbit coupling mixes them, which can brighten a weak or forbidden transition, though not one that parity forbids, and can shrink the spread between polarisations. The 4f electrons of Tm are held in the core, so every transition from or to them is missing, and the real crystal can absorb light below these onsets. r²SCAN+rVV10 misplaces the f levels of La, so the transitions from or to them are unreliable.", "The onsets share the error of HSE06's gap. In our tests on six semiconductors with 4f electrons in the core, HSE06's gap was narrower than the measured one, mostly an edge of absorption, by 0.35 eV on average and by up to 0.6.", "Coordinates of k are in the reciprocal axes of the conventional cell.", "The remaining notes are on the crystal's structure and ground state.", "Tm is calculated as trivalent, with its 4f electrons held in the core, so their moment and levels are left out. Its PAW file is pslibrary's, regenerated with an added f projector that was set by agreement with VASP.", "Tm's empty 4f level may really lie below the conduction band, and narrow the gap.", "The gap in r²SCAN+rVV10 is typically 20 to 30% too narrow, by our tests.", "The ground state's values with spin–orbit coupling are our DFT code's without it, plus the changes that VASP finds in r²SCAN, since our DFT code can't add it with our PAW files that hold 4f electrons in the core."], "caution": "Some of these results are doubtful; see the notes after them.", "structure": {"cell": {"a": 7.186, "b": 12.428, "c": 7.767, "beta": 107.87}, "sites": [["Tl", "2a", 0, 0, 0], ["Tl", "4g", 0, 0.3322, 0], ["La", "4h", 0, 0.1667, 0.5], ["Tm", "2d", 0, 0.5, 0.5], ["S", "4i", 0.2531, 0, 0.7076], ["S", "8j", 0.2258, 0.3421, 0.7027]], "relaxed_in": "r²SCAN+rVV10", "starting_structure": "a calculated one from the Alexandria database"}, "values": {"refractive_index_at_long_wavelengths": 2.55, "electronic_permittivity": 6.5, "refractive_index_at_589_nm": 2.73, "refractive_index_at_589_nm_by_polarisation": {"along a": 2.71, "along b": 2.71, "perpendicular to the ab plane": 2.76}, "birefringence_at_long_wavelengths": 0.034, "birefringence_at_589_nm": 0.044, "abbe_number": null, "onset_of_direct_absorption_at_1_per_μm_eV": 3.23, "onset_above_band_gap_eV": 0.97, "onset_of_direct_absorption_at_10_per_μm_eV": 3.79, "direct_absorption_at_589_nm_per_μm": 0, "efficiency_of_an_ideal_solar_cell_0.5_μm_thick_by_direct_absorption_percent": 2.3}, "ground_state": {"method": "r²SCAN+rVV10", "program": "our DFT code", "energy_above_hull_meV_per_atom": 19, "magnetic_order_without_4f_moments": "none"}, "notes_on_the_results": {"notes": ["Every transition is moved up by 0.43 eV, which makes the least direct gap 2.64 eV, as in HSE06. The band gap in HSE06 is 2.26 eV, and without phonons nothing is absorbed between the two.", "The transition across r²SCAN+rVV10's least direct gap, at the zone-boundary point k = (0, 0, 0.5), is weak: its Kane energy 2|p|²/m is 0.19 eV, as a mean over polarisations. The first transition at that point whose mean Kane energy is 1 eV or more lies 1.55 eV higher.", "Direct absorption that is under 1 per μm, but can still matter in a thick piece, begins at the least direct gap of 2.64 eV.", "Some polarisation reaches 1 per μm at 3.18 eV, and at 3.45 eV all of them do, a spread of 0.27 eV. The first polarisation lies at 31° from c and the last along a, 75° apart.", "Up to 10 eV, the mean ε₂, smoothed by 0.1 eV, has a peak of 13 at 4.9 eV.", "The mean index rises by 0.1528 from 656 to 486 nm, for an Abbe number of 11.3, which doesn't count, since the crystal absorbs at or near those wavelengths.", "Sunlight (AM1.5G) offers 9.6 mA/cm² above the band gap of 2.26 eV, of which a film 500 nm thick on a mirror, with no reflection at its front, absorbs 1.3 by direct transitions. With only the radiative loss of a perfect absorber with that gap, a film's efficiency would be 2.3%. With so indirect a gap a real film also absorbs with a phonon's help, as silicon does, and could be far more efficient.", "Spin–orbit coupling, which is left out, narrows the least direct gap by an estimated 0.12 eV, and may move the onsets by as much."]}, "run_times": {"this_property": ["Our DFT code, HSE06 single point with band energies (12 atoms, 30 k-points, bands at 9 k-points): 4.6 min on 16 vCPUs (Intel Xeon).", "Our DFT code, r²SCAN+rVV10 single point with independent-particle optics (12 atoms, 60 k-points, 30-point k-mesh for the optics, 143 bands, k·p interpolation between the k-points): 2.5 min on 4 vCPUs (Intel Xeon).", "Our DFT code, r²SCAN+rVV10 single point with independent-particle optics (12 atoms, 60 k-points, 1 k-point for the optics, 52 empty bands): 79 s on 4 vCPUs (Intel Xeon).", "Together these used 89 vCPU-minutes."]}}